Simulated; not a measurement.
{"formula": "Ca2VWO6", "space_group": "P2_1/c", "property": "relaxed structure and formation energy", "method": {"name": "r²SCAN+U (U = 1 eV on V and 3 eV on W)", "program": "dft", "known_error": "On oxides and halides with a U in our tests, it missed measured formation enthalpies by 0.03 eV per atom and volumes by 1% on average. Its competing phases and elements may have used any of our builds. Put on one zero, their energies agreed within 0.13 meV per atom in nine of ten, but about one magnetic run in fifty ended in another state."}, "notes": ["A learned potential took the relaxation's first steps, and DFT finished it. No distortion of lower symmetry was looked for, except any that an order of spins or orbitals brings, so the crystal may be unstable against one.", "The values with spin–orbit coupling rest on a further run, with no atom moved and the spins started along c. All the others leave it out.", "The hull is built from a list of measured and predicted phases of these elements, in the same method. Most of those were relaxed by a learned potential and then loosely by DFT, which in a few left the potential's cell as it was.", "The energies of the metals with a U, and of O₂, F₂ and Cl₂, each have a shift that is fitted to measured formation enthalpies.", "A label such as O1 counts that element's sites, in the structure's order.", "The formation energy is relative to fcc Ca, V's fitted energy, W's fitted energy and O₂'s fitted energy.", "The relaxed crystal is itself among the listed phases, one from the Materials Project.", "The formation energy isn't corrected for spin–orbit coupling.", "In our tests on oxides, the gap in r²SCAN with a U missed measured ones by 0.5 eV on average, and was about as often too wide as too narrow.", "r²SCAN+U can choose the wrong magnetic order, or give one to a crystal that really has none."], "caution": "Some of these results are doubtful; see the notes after them.", "values": {"formation_energy_eV_per_atom": -2.847, "energy_above_hull_meV_per_atom": 2, "band_gap_eV": 0.9, "gap_is_direct": false, "least_direct_gap_eV": 0.94, "density_g_per_cm3": 5.85, "volume_Å3_per_atom": 11.66, "magnetic_order": "antiferromagnetic", "kind_of_order_is_decided_in_this_method": true, "net_moment_μB_per_formula_unit": 0.0, "band_gap_with_spin_orbit_eV": 0.81, "dimensions_of_bonding": 3, "is_polar": false, "nearest_neighbours_Å": {"W–O": 1.93, "V–O": 2.07, "Ca–O": 2.33}, "neighbours": {"Ca": "8 O at 2.33 to 2.73 Å [1 more O at 3.15 Å]", "V": "6 O (2 at 2.07, 2 at 2.08 and 2 at 2.09 Å) [VO₆ octahedron]", "W": "6 O at 1.93 Å [WO₆ octahedron]", "O1": "1 W at 1.93 Å, 1 V at 2.08 Å (W–O–V 151°) and 3 Ca (1 at 2.36, 1 at 2.62 and 1 at 2.67 Å)", "O2": "1 W at 1.93 Å, 1 V at 2.09 Å (W–O–V 150°) and 3 Ca (1 at 2.37, 1 at 2.59 and 1 at 2.73 Å)", "O3": "1 W at 1.93 Å, 1 V at 2.07 Å (W–O–V 151°) and 2 Ca at 2.33 and 2.41 Å"}, "shortest_distances_of_other_pairs_Å": {"Ca–V": 3.15, "Ca–W": 3.17, "Ca–Ca": 3.8, "V–W": 3.87}, "lowest_mixture_of_other_formulas": [{"formula": "CaV2O4", "space_group": "P2_1/c", "share_of_atoms": 0.35, "formation_energy_eV_per_atom": -2.81, "structure_is_from": "the Materials Project"}, {"formula": "Ca3WO6", "space_group": "R-3", "share_of_atoms": 0.333, "formation_energy_eV_per_atom": -3.064, "structure_is_from": "the Materials Project"}, {"formula": "CaWO4", "space_group": "I4_1/a", "share_of_atoms": 0.3, "formation_energy_eV_per_atom": -2.815, "structure_is_from": "the Materials Project"}, {"formula": "W", "share_of_atoms": 0.017}], "energy_above_that_mixture_meV_per_atom": 2}, "structure": {"cell": {"a": 5.411, "b": 5.575, "c": 9.422, "beta": 124.83}, "sites": [["Ca", "4e", 0.2368, 0.0518, 0.7482], ["V", "2a", 0, 0, 0], ["W", "2d", 0.5, 0, 0.5], ["O", "4e", 0.1685, 0.1943, 0.4571], ["O", "4e", 0.2606, 0.7151, 0.4518], ["O", "4e", 0.3469, 0.0274, 0.259]], "relaxed_in": "r²SCAN+U (U = 1 eV on V and 3 eV on W)", "before_relaxation": {"source": "a calculated one from the Materials Project", "space_group": "P2_1/c", "cell": {"a": 5.504, "b": 5.676, "c": 9.582, "beta": 124.79}, "sites": [["Ca", "4e", 0.2353, 0.0523, 0.7478], ["V", "2a", 0, 0, 0], ["W", "2d", 0.5, 0, 0.5], ["O", "4e", 0.1653, 0.1917, 0.453], ["O", "4e", 0.2589, 0.7157, 0.4459], ["O", "4e", 0.359, 0.0336, 0.2616]]}}, "notes_on_the_results": {"notes": ["Through its 8 O, Ca shares faces with 1 V and 1 W, edges with 4 Ca, 2 V and 2 W, and corners with 6 Ca, 1 V and 1 W. Through its 6 O, V shares faces with 2 Ca, edges with 4 Ca, and corners with 2 Ca and 6 W. Through its 6 O, W shares faces with 2 Ca, edges with 4 Ca, and corners with 2 Ca and 6 V.", "The Ca₃WO₆ in the mixture lies 8 meV per atom below a measured form, which is in space group P2_1/c (COD 1563081).", "Another structure of this formula, one from the Materials Project in space group C2/m, lies 19 meV per atom above the crystal.", "The lowest calculated mixture of competing phases rests on the fitted energy of W, with which that metal's compounds are usually off by 0.1 eV for each of its atoms, and seldom by over 0.3. Alloys and other metal-rich compounds of W are left out in r²SCAN+U, and one of them might lower the mixture.", "Occupations of the d shells' natural orbitals, out of 1 for each spin, with U = 1 eV on V and 3 eV on W: V, majority 0.93, 0.91, 0.88, 0.17 × 2 and minority 0.15 × 2, 0.06 × 2, 0.05; W, majority 0.43, 0.40, 0.39, 0.38, 0.35 and minority 0.39, 0.38 × 2, 0.34, 0.30.", "The band gap is indirect, from the zone-boundary point k = (0.5, 0.5, 0) to the zone-boundary point k = (0.5, 0, 0). The least direct gap lies at the zone-boundary point k = (0.5, 0, 0). Here k is in the reciprocal axes of the conventional cell."]}, "run_times": {"relaxation_and_ground_state": ["The learned potential PET-OMat, first guess at the structure, which DFT may not use (20 atoms): 7 s on 4 vCPUs (AMD EPYC).", "r²SCAN+U single point, 2 runs (20 atoms): 13 s (60 k-points, light settings) and 19 s (36 k-points, spin-polarised) on 4 vCPUs (AMD EPYC).", "r²SCAN+U single point, 13 runs (spin-polarised): from 9 s (20 atoms, 72 k-points, light settings) to 32 s (20 atoms, 168 k-points) on 16 vCPUs (AMD EPYC), summing to 3.9 min.", "r²SCAN+U relaxation, 2 runs (20 atoms, spin-polarised): 20 s (72 k-points, 6 steps) and 30 s (90 k-points, 5 steps) on 16 vCPUs (AMD EPYC).", "r²SCAN+U single point with band energies, 4 runs (20 atoms, spin-polarised): from 17 s (60 k-points, bands at 14 k-points) to 48 s (168 k-points, bands at 279 k-points) on 16 vCPUs (AMD EPYC), summing to 2.1 min.", "r²SCAN+U+SOC single point with band energies (20 atoms, 60 k-points, bands at 14 k-points): 2.0 min on 16 vCPUs (AMD EPYC).", "Together these used 2.4 vCPU-hours."]}}